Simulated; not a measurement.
{"formula": "WP3O9", "space_group": "Cc", "property": "phonon spectrum", "method": {"name": "harmonic phonons by finite displacements in r²SCAN+U", "program": "The DFT code for the forces and phonopy 4.13 for the dynamical matrices, with our own scripts for the force constants, their interpolation and the sums", "known_error": "In our tests of r²SCAN on magnetic insulators, mostly with a U, the highest optical frequency at Γ, without any longitudinal shift, was typically 1% from the measured one and at worst 35% (17 crystals), and the entropy, which lacks the spins' part, up to 22% too low (4). Those tests had phonopy's usual interpolation, and not this one, which hasn't been tested against measurement. It's least sure for the softest sound waves, which it can make too stiff or too soft, and so for the displacements, above all in layers, chains or molecules."}, "notes": ["The force constants are from frozen waves at 6 distinct wavevectors, on a superlattice that is at least 13 Å across.", "The LO–TO splitting is from Born charges and ε∞ found by perturbation theory with PBEsol+U, on the crystal as relaxed in PBEsol+U, with a U of 6.2 eV on W, so the longitudinal modes and the highest frequency are less sure than the rest.", "The sums over the modes are given whether or not the crystal survives to each temperature, and leave out anharmonicity, thermal expansion and the spins' part.", "An instability between the calculated wavevectors could be missed, as could a weak one to a uniform strain.", "The Debye temperature is that of a Debye spectrum with the same mean frequency, and can lie far from the usual one, which rests on the sound waves.", "Wavevectors q are in the reciprocal axes of the conventional cell.", "The values leave out spin–orbit coupling.", "The remaining notes are on the crystal's structure and ground state.", "The gap in r²SCAN+U may be too narrow, but a U on Mo or W can also open a gap in a crystal that is really a metal.", "The magnetic orders were compared without spin–orbit coupling, which is strong on W, and can change which is lowest.", "r²SCAN+U can choose the wrong magnetic order, or give one to a crystal that really has none."], "caution": "The crystal's structure or ground state is in some doubt; see the notes after the results.", "structure": {"cell": {"a": 13.586, "b": 6.64, "c": 9.646, "beta": 127.06}, "sites": [["W", "4a", 0, 0.2383, 0], ["P", "4a", 0.1435, 0.1034, 0.8269], ["P", "4a", 0.2435, 0.4339, 0.7337], ["P", "4a", 0.3557, 0.0871, 0.6724], ["O", "4a", 0.0376, 0.1195, 0.8344], ["O", "4a", 0.1278, 0.0353, 0.1939], ["O", "4a", 0.1551, 0.4217, 0.0962], ["O", "4a", 0.1728, 0.3214, 0.795], ["O", "4a", 0.2678, 0.0561, 0.0116], ["O", "4a", 0.2663, 0.2692, 0.6355], ["O", "4a", 0.361, 0.4888, 0.3925], ["O", "4a", 0.3913, 0.0194, 0.3322], ["O", "4a", 0.457, 0.1587, 0.6669]], "relaxed_in": "r²SCAN+U (U = 3 eV on W)", "starting_structure": "a calculated one from the Alexandria database"}, "values": {"has_imaginary_modes": false, "highest_frequency_cm-1": 1336, "optical_frequencies_at_gamma_cm-1": [73, 87, 91, 106, 107, 119, 123, 132, 135, 141, 149, 171, 171, 180, 193, 211, 212, 233, 243, 257, 261, 262, 275, 286, 295, 298, 311, 330, 346, 358, 361, 367, 377, 391, 392, 406, 429, 440, 446, 462, 472, 484, 495, 523, 528, 537, 537, 555, 564, 594, 596, 661, 688, 709, 728, 756, 781, 953, 1000, 1018, 1063, 1091, 1092, 1131, 1136, 1142, 1177, 1181, 1211, 1224, 1240, 1243, 1250, 1250, 1336], "frequencies_at_zone_boundary_cm-1": {"q = (1, 0, 0)": [35, 51, 70, 73, 78, 84, 89, 96, 106, 114, 116, 129, 137, 151, 165, 170, 183, 201, 208, 216, 236, 245, 254, 261, 267, 280, 283, 303, 309, 323, 332, 340, 350, 366, 370, 377, 392, 395, 411, 427, 436, 448, 456, 480, 494, 503, 522, 524, 534, 553, 559, 571, 593, 604, 663, 688, 702, 731, 755, 779, 954, 1006, 1030, 1064, 1110, 1126, 1132, 1142, 1160, 1168, 1188, 1199, 1232, 1233, 1244, 1248, 1329, 1332], "q = (0, 0, 1/2)": [43, 43, 65, 65, 66, 66, 89, 89, 102, 102, 133, 133, 144, 144, 163, 163, 197, 197, 226, 226, 242, 242, 261, 261, 269, 269, 291, 291, 310, 310, 341, 341, 351, 351, 375, 375, 393, 393, 420, 420, 439, 439, 479, 479, 490, 490, 524, 524, 544, 544, 564, 564, 598, 598, 672, 672, 718, 718, 771, 771, 980, 980, 1050, 1050, 1105, 1105, 1131, 1131, 1157, 1157, 1198, 1198, 1242, 1242, 1247, 1247, 1332, 1332], "q = (1, 0, 1/2)": [49, 49, 76, 76, 84, 84, 92, 92, 123, 123, 132, 132, 142, 142, 162, 162, 189, 189, 211, 211, 230, 230, 260, 260, 270, 270, 293, 293, 314, 314, 340, 340, 354, 354, 375, 375, 395, 395, 418, 418, 440, 440, 473, 473, 494, 494, 524, 524, 544, 544, 570, 570, 594, 594, 672, 672, 722, 722, 769, 769, 979, 979, 1046, 1046, 1116, 1116, 1134, 1134, 1157, 1157, 1192, 1192, 1240, 1240, 1251, 1251, 1327, 1327], "q = (1/2, 1/2, 1/2)": [50, 54, 63, 74, 76, 85, 91, 97, 112, 119, 123, 131, 135, 150, 160, 173, 180, 200, 211, 224, 230, 242, 250, 254, 261, 280, 287, 296, 309, 313, 341, 345, 350, 354, 372, 378, 397, 401, 418, 424, 437, 440, 466, 476, 492, 497, 522, 525, 534, 542, 558, 568, 598, 600, 668, 672, 717, 725, 771, 774, 971, 974, 1046, 1081, 1095, 1129, 1132, 1139, 1155, 1168, 1190, 1196, 1227, 1235, 1245, 1253, 1314, 1325], "q = (1/2, 1/2, 0)": [54, 60, 65, 69, 77, 84, 94, 97, 108, 116, 127, 131, 139, 145, 156, 163, 191, 192, 208, 221, 233, 240, 258, 260, 266, 278, 287, 295, 301, 317, 333, 351, 353, 361, 371, 379, 391, 398, 409, 428, 439, 447, 458, 476, 492, 500, 523, 523, 535, 548, 557, 562, 600, 600, 664, 688, 700, 728, 772, 774, 954, 1005, 1025, 1091, 1101, 1126, 1130, 1136, 1144, 1172, 1186, 1197, 1234, 1240, 1246, 1253, 1315, 1321]}, "dispersion_cm-1": {"(ζ, 0, 0)": {"ζ = 0": [0, 0, 0, 73, 87, 91, 106, 107, 119, 123, 132, 135, 141, 149, 171, 172, 181, 193, 211, 212, 233, 246, 257, 261, 264, 275, 286, 298, 307, 312, 330, 350, 358, 361, 367, 377, 391, 393, 407, 429, 440, 446, 462, 472, 484, 495, 523, 529, 537, 551, 564, 564, 596, 600, 662, 688, 709, 729, 757, 781, 954, 1000, 1018, 1066, 1091, 1131, 1135, 1142, 1155, 1177, 1181, 1211, 1225, 1240, 1250, 1250, 1316, 1336], "ζ = 1/2*": [43, 50, 53, 58, 72, 94, 100, 108, 114, 122, 124, 132, 140, 142, 158, 166, 192, 194, 212, 219, 238, 239, 258, 260, 269, 272, 285, 301, 307, 318, 331, 345, 355, 364, 368, 377, 392, 393, 409, 428, 438, 447, 460, 476, 488, 498, 523, 526, 535, 554, 560, 568, 595, 602, 663, 688, 705, 729, 757, 779, 954, 1003, 1024, 1065, 1099, 1128, 1133, 1141, 1157, 1175, 1182, 1204, 1230, 1236, 1247, 1252, 1323, 1334], "ζ = 1": [35, 51, 70, 73, 78, 84, 89, 96, 106, 114, 116, 129, 137, 151, 165, 170, 183, 201, 208, 216, 236, 245, 254, 261, 267, 280, 283, 303, 309, 323, 332, 340, 350, 366, 370, 377, 392, 395, 411, 427, 436, 448, 456, 480, 494, 503, 522, 524, 534, 553, 559, 571, 593, 604, 663, 688, 702, 731, 755, 779, 954, 1006, 1030, 1064, 1110, 1126, 1132, 1142, 1160, 1168, 1188, 1199, 1232, 1233, 1244, 1248, 1329, 1332]}, "(0, ζ, 0)": {"ζ = 0": [0, 0, 0, 73, 87, 91, 106, 107, 119, 123, 132, 135, 141, 149, 171, 171, 180, 193, 211, 213, 235, 243, 257, 261, 265, 282, 287, 295, 299, 311, 331, 346, 359, 361, 367, 377, 392, 395, 406, 429, 442, 448, 462, 473, 495, 505, 528, 534, 537, 537, 555, 564, 594, 596, 661, 694, 712, 728, 756, 781, 953, 1008, 1057, 1063, 1092, 1124, 1136, 1142, 1147, 1180, 1181, 1211, 1224, 1243, 1250, 1250, 1291, 1336], "ζ = 1/2*": [44, 57, 68, 68, 76, 81, 94, 99, 113, 114, 121, 134, 136, 150, 156, 178, 183, 194, 211, 216, 235, 241, 256, 260, 269, 272, 288, 297, 301, 318, 330, 351, 354, 362, 372, 379, 390, 399, 409, 428, 439, 448, 458, 477, 492, 504, 523, 524, 536, 541, 556, 566, 599, 601, 664, 688, 699, 728, 771, 774, 954, 1005, 1026, 1091, 1107, 1122, 1128, 1141, 1145, 1172, 1187, 1198, 1234, 1239, 1245, 1251, 1311, 1322], "ζ = 1": [35, 51, 70, 73, 78, 84, 89, 96, 106, 114, 116, 129, 137, 151, 165, 170, 183, 201, 208, 216, 236, 245, 254, 261, 267, 280, 283, 303, 309, 323, 332, 340, 350, 366, 370, 377, 392, 395, 411, 427, 436, 448, 456, 480, 494, 503, 522, 524, 534, 553, 559, 571, 593, 604, 663, 688, 702, 731, 755, 779, 954, 1006, 1030, 1064, 1110, 1126, 1132, 1142, 1160, 1168, 1188, 1199, 1232, 1233, 1244, 1248, 1329, 1332]}, "(0, 0, ζ)": {"ζ = 0": [0, 0, 0, 73, 87, 91, 106, 107, 119, 123, 132, 135, 141, 150, 171, 171, 180, 193, 211, 212, 233, 249, 261, 261, 262, 275, 286, 297, 298, 311, 330, 347, 358, 361, 367, 377, 391, 394, 407, 429, 440, 446, 472, 483, 484, 496, 523, 528, 537, 549, 557, 564, 596, 601, 661, 688, 709, 729, 757, 781, 973, 1000, 1018, 1068, 1091, 1115, 1131, 1137, 1142, 1177, 1181, 1211, 1234, 1240, 1250, 1250, 1322, 1336], "ζ = 1/4*": [30, 31, 42, 60, 81, 85, 96, 96, 111, 120, 132, 133, 136, 150, 166, 166, 187, 195, 218, 221, 238, 249, 260, 262, 263, 270, 289, 296, 303, 312, 333, 346, 354, 356, 371, 375, 391, 398, 407, 433, 433, 444, 476, 481, 485, 495, 522, 527, 540, 547, 560, 565, 596, 600, 664, 682, 712, 725, 762, 778, 974, 990, 1032, 1063, 1096, 1113, 1131, 1133, 1148, 1169, 1188, 1207, 1237, 1241, 1248, 1249, 1326, 1335], "ζ = 1/2": [43, 43, 65, 65, 66, 66, 89, 89, 102, 102, 133, 133, 144, 144, 163, 163, 197, 197, 226, 226, 242, 242, 261, 261, 269, 269, 291, 291, 310, 310, 341, 341, 351, 351, 375, 375, 393, 393, 420, 420, 439, 439, 479, 479, 490, 490, 524, 524, 544, 544, 564, 564, 598, 598, 672, 672, 718, 718, 771, 771, 980, 980, 1050, 1050, 1105, 1105, 1131, 1131, 1157, 1157, 1198, 1198, 1242, 1242, 1247, 1247, 1332, 1332]}}, "density_of_states": {"bin_width_cm-1": 100, "percent_of_modes": [9, 14, 13, 12, 10, 10, 3, 5, 0, 2, 3, 9, 5, 3]}, "mean_frequency_cm-1": 532, "mean_frequency_by_element_cm-1": {"W": 159, "P": 651, "O": 533}, "debye_temperature_of_the_mean_frequency_K": 1020, "widest_gap_cm-1": 172, "branch_groups": [{"branches": 30, "range_cm-1": [0, 323], "kinetic_energy_percent": {"O": 67, "W": 19, "P": 14}}, {"branches": 6, "range_cm-1": [330, 379], "kinetic_energy_percent": {"O": 88}}, {"branches": 6, "range_cm-1": [390, 448], "kinetic_energy_percent": {"O": 89, "P": 10}}, {"branches": 4, "range_cm-1": [456, 505], "kinetic_energy_percent": {"O": 64, "P": 36}}, {"branches": 6, "range_cm-1": [521, 571], "kinetic_energy_percent": {"O": 66, "P": 32}}, {"branches": 2, "range_cm-1": [592, 604], "kinetic_energy_percent": {"O": 76, "P": 23}}, {"branches": 4, "range_cm-1": [661, 731], "kinetic_energy_percent": {"P": 59, "O": 40}}, {"branches": 2, "range_cm-1": [755, 781], "kinetic_energy_percent": {"P": 74, "O": 26}}, {"branches": 2, "range_cm-1": [953, 1008], "kinetic_energy_percent": {"O": 84, "P": 16}}, {"branches": 10, "range_cm-1": [1018, 1211], "kinetic_energy_percent": {"O": 80, "P": 20}}, {"branches": 4, "range_cm-1": [1224, 1253], "kinetic_energy_percent": {"O": 58, "P": 42}}, {"branches": 2, "range_cm-1": [1291, 1336], "kinetic_energy_percent": {"O": 60, "P": 40}}], "zero_point_energy_meV_per_atom": 98.9, "vibrational_free_energy_meV_per_atom": {"50 K": 99, "100 K": 97, "200 K": 89, "298 K": 75, "600 K": 2, "1000 K": -145}, "vibrational_entropy_J_per_K_mol_atoms": {"50 K": 1.5, "100 K": 4.6, "200 K": 11.0, "298 K": 16.5, "600 K": 29.4, "1000 K": 40.8}, "isochoric_heat_capacity_J_per_K_mol_atoms": {"50 K": 2.8, "100 K": 6.5, "200 K": 12.0, "298 K": 15.6, "600 K": 21.0, "1000 K": 23.3}, "isochoric_specific_heat_at_298_K_J_per_g_K": 0.481, "mean_on_site_force_constant_N_per_m": {"W": 409, "P": 1044, "O": 408}, "rms_displacement_along_one_axis_at_298_K_Å": {"W": 0.075, "P": 0.083, "O": 0.121}, "rms_displacement_along_one_axis_at_0_K_Å": {"W": 0.03, "P": 0.041, "O": 0.063}, "rms_displacement_by_axis_at_298_K_Å": {"W": {"a": 0.07, "b": 0.075, "c": 0.074}, "P": {"a": 0.079, "b": 0.08, "c": 0.083}, "O": {"a": 0.111, "b": 0.125, "c": 0.117}}}, "ground_state": {"method": "r²SCAN+U", "program": "dft", "energy_above_hull_meV_per_atom": 0, "magnetic_order": "ferromagnetic", "kind_of_order_is_decided_in_this_method": false}, "notes_on_the_results": {"notes": ["For the interpolation, each force constant, apart from the dipoles' part, which is summed by Ewald's method, is shared among its pair's periodic images, with weights that fall as the seventh power of their distance, and the shares are then adjusted to meet Born and Huang's conditions of rotational invariance and zero stress. That leaves the modes at the superlattice's own wavevectors as they were calculated.", "The optical frequencies at Γ are without the shift of the longitudinal modes, which takes none above the highest.", "The zone's boundary is listed only where a wave doubles the cell. The softest mode there has 77% of its kinetic energy on O and 21% on P. O moves furthest.", "The forces are those of its calculated ferromagnetic order at 0 K.", "The dispersion's lines are in the reciprocal axes of the conventional cell, and run from Γ up to the wave that doubles the primitive cell. A point with * is interpolated, which is least sure for the lowest branches, and can make a real mode imaginary, or an imaginary one real. At ζ = 0 the longitudinal modes have their shift for that direction.", "The remaining notes are on the crystal's structure and ground state.", "The magnetic order is undecided, since the lowest states are too close to rank with confidence.", "The gap depends on the order: in r²SCAN+U and on the same k-points, another state, with opposed spins and no net moment, has a gap that is 0.17 eV wider."]}, "run_times": {"this_property": ["r²SCAN+U single point, 352 runs (spin-polarised): from 11 s (26 atoms, 32 k-points) to 53 s (52 atoms, 16 k-points) on 16 vCPUs, summing to 2.7 h.", "PBEsol+U single point (26 atoms, 36 k-points, spin-polarised): 23 s on 4 vCPUs (AMD EPYC).", "PBEsol+U single point (26 atoms, 120 k-points, spin-polarised): 20 s on 16 vCPUs (AMD EPYC).", "PBEsol+U relaxation (26 atoms, 36 k-points, spin-polarised, 7 steps): 21 s on 16 vCPUs (AMD EPYC).", "PBEsol+U single point with band energies, 2 runs (26 atoms, 120 k-points, spin-polarised): 18 s (bands at 10 k-points) and 60 s (bands at 84 k-points) on 16 vCPUs (AMD EPYC).", "PBEsol+U DFPT permittivity and Born charges with their ground state (26 atoms, 30 k-points, further k-points of its own for the field's response, spin-polarised): 48 s on 16 vCPUs (AMD EPYC).", "phonopy, phonon spectrum and thermal properties from given force constants (26 atoms): 11 s on 4 vCPUs (AMD EPYC).", "phonopy, phonon spectrum and thermal properties from given force constants (26 atoms): 1.8 min on 1 vCPU (Intel Xeon).", "phonopy, phonon density of states from given force constants (26 atoms): 38 s on 1 vCPU (Intel Xeon).", "phonopy, phonon dispersion from given force constants (26 atoms): 1 s on 1 vCPU (Intel Xeon).", "Together these used 44 vCPU-hours."]}}